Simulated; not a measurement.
{"formula": "Pr6N3S4Br", "space_group": "Pnma", "property": "Bader charges", "method": {"name": "r²SCAN, with Bader's analysis of the density", "program": "our DFT code", "known_error": "In our tests on ten compounds of lanthanides with 4f in the core, our DFT code's charge on the lanthanide was 0.03 to 0.08 e higher than VASP's, and no other element's differed by more."}, "notes": ["Sites are numbered by element in the order of the structure's list, and are given only where an element's atoms differ by 0.05 e or more.", "A Bader charge is not an oxidation state: in a salt it's usually smaller, and in an alloy it also counts how the atoms share the space.", "Our own script averages the atoms' charges, and gives any maximum of the density on a bond between two like atoms of a non-metal or metalloid to those atoms.", "The remaining notes are on the crystal's structure and ground state.", "Pr is calculated as trivalent, with its 4f electrons held in the core, so their moment and levels are left out. Its PAW file is pslibrary's, regenerated with an added f projector that was set by agreement with VASP.", "The gap in r²SCAN is typically 20 to 30% too narrow, by our tests."], "values": {"mean_charges_e": {"Pr": 1.92, "N": -1.75, "S": -1.38, "Br": -0.77}, "charges_of_unlike_sites_e": {"Pr1": 1.94, "Pr2": 1.88, "Pr3": 1.95, "Pr4": 1.95, "Pr5": 1.92, "Pr6": 1.87, "S1": -1.34, "S2": -1.4, "S3": -1.38, "S4": -1.39}, "mean_basin_volumes_Å3": {"Pr": 20.1, "N": 18.6, "S": 29.1, "Br": 33.1}}, "structure": {"cell": {"a": 11.599, "b": 4.066, "c": 27.593}, "sites": [["Pr", "4c", 0.0581, 0.25, 0.078], ["Pr", "4c", 0.0615, 0.25, 0.8072], ["Pr", "4c", 0.0994, 0.25, 0.5356], ["Pr", "4c", 0.1251, 0.25, 0.2835], ["Pr", "4c", 0.2549, 0.25, 0.6711], ["Pr", "4c", 0.2515, 0.25, 0.9359], ["N", "4c", 0.3867, 0.25, 0.7379], ["N", "4c", 0.4014, 0.25, 0.9861], ["N", "4c", 0.4381, 0.25, 0.6254], ["S", "4c", 0.2935, 0.25, 0.1023], ["S", "4c", 0.3095, 0.25, 0.3622], ["S", "4c", 0.357, 0.25, 0.4942], ["S", "4c", 0.3646, 0.25, 0.2355], ["Br", "4c", 0.4613, 0.25, 0.8627]], "relaxed_in": "r²SCAN", "starting_structure": "a measured one from the Crystallography Open Database"}, "ground_state": {"method": "r²SCAN", "program": "our DFT code", "energy_above_hull_meV_per_atom": 0, "magnetic_order_without_4f_moments": "none"}, "run_times": {"this_property": ["Our DFT code, r²SCAN single point with Bader charges (56 atoms, 28 k-points): 57 s on 16 vCPUs (AMD EPYC)."]}}